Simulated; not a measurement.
{"formula": "NiFe(PO4)2", "space_group": "R3", "property": "refractive index and optical absorption", "method": {"name": "r²SCAN+U by independent particles, moved to HSE06's gap, without excitons, local fields, phonons or spin–orbit coupling", "program": "dft", "known_error": "We have no test on magnets, and in our tests on 54 other crystals with direct gaps over 1.2 eV, it missed the refractive index measured below the gap by 3% on average."}, "notes": ["HSE06 can hold up moments and open a false gap in a compound that is really a metal, as many with one d electron or a mixed valence are.", "The onsets share the error of HSE06's gap. In our tests on 44 magnetic insulators of 3d metals, HSE06 missed the measured gap, mostly an edge of absorption, by 0.7 eV on average, and was usually too wide.", "The remaining notes are on the crystal's structure and ground state.", "In our tests on oxides, the gap in r²SCAN with a U missed measured ones by 0.5 eV on average, and was about as often too wide as too narrow.", "r²SCAN+U can choose the wrong magnetic order, or give one to a crystal that really has none."], "caution": "Some of these results are doubtful; see the notes after them.", "structure": {"cell": {"a": 8.505, "c": 20.377}, "sites": [["Ni", "3a", 0, 0, 0], ["Ni", "3a", 0, 0, 0.1393], ["Ni", "3a", 0, 0, 0.499], ["Fe", "3a", 0, 0, 0.3576], ["Fe", "3a", 0, 0, 0.6413], ["Fe", "3a", 0, 0, 0.8559], ["P", "9b", 0.0028, 0.702, 0.7476], ["P", "9b", 0.0365, 0.368, 0.9168], ["O", "9b", -0.007, 0.1702, 0.9248], ["O", "9b", 0.0021, 0.1966, 0.3104], ["O", "9b", 0.0404, 0.8459, 0.4278], ["O", "9b", 0.0425, 0.8258, 0.8089], ["O", "9b", 0.1378, 0.6682, 0.354], ["O", "9b", 0.1577, 0.4489, 0.8549], ["O", "9b", 0.1534, 0.6551, 0.7387], ["O", "9b", 0.1783, 0.473, 0.2373]], "relaxed_in": "r²SCAN+U (U = 2.4 eV on Ni and 2.5 eV on Fe)", "starting_structure": "a calculated one from the Alexandria database"}, "values": {"refractive_index_at_long_wavelengths": 2.23, "electronic_permittivity": 4.99, "refractive_index_at_589_nm": 1.43, "refractive_index_at_589_nm_by_polarisation": {"across c": 1.33, "along c": 1.62}, "birefringence_at_long_wavelengths": 0.02, "birefringence_at_589_nm": 0.281, "abbe_number": null, "onset_of_direct_absorption_at_1_per_μm_eV": 1.24, "onset_above_band_gap_eV": 0.02, "onset_of_direct_absorption_at_10_per_μm_eV": 1.58, "direct_absorption_at_589_nm_per_μm": 28, "efficiency_of_an_ideal_solar_cell_0.5_μm_thick_by_direct_absorption_percent": 32.6}, "ground_state": {"method": "r²SCAN+U", "program": "dft", "energy_above_hull_meV_per_atom": 93, "magnetic_order": "antiferromagnetic"}, "notes_on_the_results": {"notes": ["Every transition is moved up by 0.92 eV, which makes the least direct gap 1.22 eV, as in HSE06. That is also its band gap.", "The transition across r²SCAN+U's least direct gap is forbidden or nearly so: its Kane energy 2|p|²/m is under 0.01 eV. No transition at that point up to 3.0 eV higher has a mean Kane energy of 1 eV.", "Some polarisation reaches 1 per μm at 1.23 eV, and at 1.39 eV all of them do, a spread of 0.15 eV. By axis, it is first reached at 1.23 eV across c and 1.39 eV along c.", "Up to 8 eV, the mean ε₂, smoothed by 0.1 eV, has peaks of 6.8 at 1.9 eV, 2.2 at 4.2 eV and 1.7 at 5.3 eV.", "Light of 589 nm lies above the direct gap, so the index there is the real part of a complex one, which we haven't tested and which can change fast with the wavelength. The mean index doesn't rise from 656 nm to 486, where it is 2.87 and 1.30, so it has no Abbe number.", "Sunlight (AM1.5G) offers 39.0 mA/cm² above the band gap of 1.22 eV, of which a film 500 nm thick on a mirror, with no reflection at its front, absorbs 38.2. With only the radiative loss of a perfect absorber with that gap, a film's efficiency would be 32.6%. That is as uncertain as the absorption near the edge.", "The shift exceeds the gap that it corrects, so the strength of the absorption near the edge is uncertain. Where that absorption is strong, the index is uncertain too, even at long wavelengths. In a magnet one shift for all transitions is crude, and those within an ion's own shell, which colour many such crystals, are missing."]}, "run_times": {"this_property": ["HSE06 single point with band energies (72 atoms, 4 k-points, bands at 2 k-points, spin-polarised): 98 s on 32 vCPUs (AMD EPYC).", "r²SCAN+U single point with independent-particle optics (72 atoms, 49 k-points, 528 bands, k·p interpolation between the k-points, spin-polarised): 4.7 min on 16 vCPUs (AMD EPYC).", "r²SCAN+U single point with independent-particle optics (72 atoms, 49 k-points, 1 k-point for the optics, 141 empty bands, spin-polarised): 3.6 min on 16 vCPUs (AMD EPYC).", "Together these used 3.1 vCPU-hours."]}}